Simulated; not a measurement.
{"formula": "Ti6MoRu5", "space_group": "Immm", "property": "relaxed structure and formation energy", "method": {"name": "r²SCAN", "program": "dft", "known_error": "On alloys and other crystals with few anions or none in our tests, it missed measured formation enthalpies by 0.05 eV per atom and volumes by 1.5% on average. Its competing phases and elements may have used any of our builds. Put on one zero, their energies agreed within 0.13 meV per atom in nine of ten, but about one magnetic run in fifty ended in another state."}, "notes": ["A learned potential took the relaxation's first steps, and DFT finished it. No distortion of lower symmetry was looked for, except any that an order of spins or orbitals brings, so the crystal may be unstable against one.", "The hull is built from a list of measured and predicted phases of these elements, in the same method. Most of those were relaxed by a learned potential and then loosely by DFT, which in a few left the potential's cell as it was.", "In our tests the cohesive energies of 22 transition metals missed by 0.4 eV per atom on average, and a compound carries its elements' errors in proportion.", "The states at the Fermi level are averaged over about 0.1 eV.", "A label such as Ti1 counts that element's sites, in the structure's order.", "The formation energy is relative to ω-Ti (lower in r²SCAN than its usual form), bcc Mo and hcp Ru.", "Our list of phases has no other structure of this formula, so none was compared."], "structure": {"cell": {"a": 4.355, "b": 6.15, "c": 13.068}, "sites": [["Ti", "4g", 0, 0.2494, 0], ["Ti", "8l", 0, 0.2504, 0.3334], ["Mo", "2b", 0, 0.5, 0.5], ["Ru", "2c", 0.5, 0.5, 0], ["Ru", "4i", 0, 0, 0.1689], ["Ru", "4j", 0.5, 0, 0.3334]], "relaxed_in": "r²SCAN", "before_relaxation": {"source": "a calculated one from the Alexandria database", "space_group": "Immm", "cell": {"a": 4.365, "b": 6.187, "c": 13.149}, "sites": [["Ti", "4g", 0, 0.2496, 0], ["Ti", "8l", 0, 0.2504, 0.3336], ["Mo", "2b", 0, 0.5, 0.5], ["Ru", "2c", 0.5, 0.5, 0], ["Ru", "4i", 0, 0, 0.1686], ["Ru", "4j", 0.5, 0, 0.3334]]}}, "values": {"formation_energy_eV_per_atom": -0.713, "energy_above_hull_meV_per_atom": 14, "cohesive_energy_eV_per_atom": 6.15, "band_gap_eV": 0.0, "states_at_fermi_level_per_eV_per_atom": 0.42, "unenhanced_sommerfeld_coefficient_mJ_per_K2_per_mol_of_atoms": 0.99, "density_g_per_cm3": 8.43, "volume_Å3_per_atom": 14.58, "magnetic_order": "none", "dimensions_of_bonding": 3, "is_polar": false, "nearest_neighbours_Å": {"Ti–Ru": 2.64, "Ti–Mo": 2.66}, "neighbours": {"Ti1": "2 Mo at 2.66 Å, 6 Ru (4 at 2.67 and 2 at 2.69 Å) and 6 Ti (1 at 3.07 and 5 at 3.08 Å)", "Ti2": "7 Ru (1 at 2.64, 2 at 2.66 and 4 at 2.67 Å), 1 Mo at 2.66 Å and 6 Ti (1 at 3.07 and 5 at 3.08 Å)", "Mo": "8 Ti at 2.66 Å and 6 Ru (2 at 3.07 and 4 at 3.10 Å)", "Ru1": "8 Ti at 2.67 Å, 2 Mo at 3.07 Å and 4 Ru at 3.08 Å", "Ru2": "8 Ti (2 at 2.64, 4 at 2.66 and 2 at 2.69 Å), 4 Ru (2 at 3.06 and 2 at 3.08 Å) and 2 Mo at 3.10 Å", "Ru3": "8 Ti at 2.67 Å and 6 Ru (2 at 3.06 and 4 at 3.08 Å)"}, "lowest_mixture_of_other_formulas": [{"formula": "TiRu", "space_group": "Pm-3m", "share_of_atoms": 0.583, "formation_energy_eV_per_atom": -0.839, "structure_is_from": "the Materials Project"}, {"formula": "Ti3Ru2", "space_group": "I4/mmm", "share_of_atoms": 0.208, "formation_energy_eV_per_atom": -0.688, "structure_is_from": "our own calculations"}, {"formula": "Ti2Mo2Ru", "space_group": "I4/mmm", "share_of_atoms": 0.208, "formation_energy_eV_per_atom": -0.451, "structure_is_by_analogy": true}], "energy_above_that_mixture_meV_per_atom": 14}, "notes_on_the_results": {"notes": ["No lower state came from starting with parallel or opposed spins."]}, "run_times": {"relaxation_and_ground_state": ["The learned potential PET-MAD, first guess at the structure, which DFT may not use (12 atoms): 15 s on 4 vCPUs (AMD EPYC).", "r²SCAN single point, 9 runs (12 atoms): from 15 s (48 k-points, spin-polarised) to 50 s (200 k-points, spin-polarised, light settings) on 4 vCPUs (Intel Xeon), summing to 4.4 min.", "r²SCAN single point, 4 runs (24 atoms, spin-polarised, light settings): from 9 s (100 k-points) to 38 s (120 k-points) on 16 vCPUs, summing to 1.9 min.", "r²SCAN relaxation (12 atoms, 192 k-points, 6 steps): 10 s on 16 vCPUs (Intel Xeon).", "r²SCAN single point with band energies (12 atoms, 243 k-points, bands at 220 k-points): 8 s on 16 vCPUs (AMD EPYC).", "Together these used 53 vCPU-minutes."]}}